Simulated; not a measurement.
{"step": "CH3C(CH2)OH* → CH3C(CH)OH* + H*", "face": "Ru(10-15)", "about": "Part of a network of reactions for the thermal atomic layer deposition of Ru on itself. The slab was cut from the crystal at rev-vdW-DF2's lattice (a = 2.711, c = 4.276 Å), and is 7.2 Å thick, with its lowest 50% of atoms held. It has narrow (0001) terraces, between steps of both close-packed sorts. In rev-vdW-DF2's tests of this slab with Cl, CO and an adatom, a finer k-mesh than the energies' moved an energy of adsorption by up to 0.01 eV (0.6%), a wider cell (where the site was the same) by 0.01 eV (0.6%), and more held layers by 0.13 eV (7.0%), where the percentages are of those energies' mean size.", "method": "Plane-wave PAW DFT in our DFT code. rev-vdW-DF2 made the structures and vibrations, from starts that learned potentials proposed, and r²SCAN+rVV10, optB88-vdW and RPBE are single points on those structures. optB88-vdW is close kin to rev-vdW-DF2, so their agreement shows little, and RPBE has no dispersion, so it binds large fragments too weakly. A star marks what is adsorbed. Each fragment is alone in its cell on a clean face, where a film that grows is crowded and rough. Energies are electronic, with no zero-point energy unless they say so. The slab is Ru80, with its lowest 40 atoms held, in a cell of 1.35 nm² by 25 Å, with a dipole correction. Its k-mesh is 2×2 shifted for structures and 3×3 for energies, which are extrapolated from a Gaussian smearing of 0.2 eV. Each energy had a search for lower electronic states. rev-vdW-DF2's also tested for a magnet, and the other methods have spin only where it found one. Wavenumbers are with the slab held still, so by the reduced mass the stretch of a bond to one of its atoms is too low, by up to about half where that atom is much the lighter. Reactants and products are each at their lowest found, and apart, from runs that aren't among those timed here. Free molecules and solids were relaxed in rev-vdW-DF2 too, in cells and meshes of their own, and each method has one cutoff for them and the slab. Atoms count as bonded within 1.22 times the sum of their covalent radii plus 0.1 Å, and hollows of different stacking aren't told apart.", "search": "The learned potential PET-MAD began 18 scans and 40 guesses with the bonds half made, and refined the lowest, which it also tried at 24 other places. Another learned potential climbed from 32 copies of the lowest tops. DFT tried 2 of the lowest paths, and a lower one may exist. Moves between sites and conformers are taken to be faster than the step. One calculator jumped between all these structures, which is the likely cause of any warning on its trajectory's energy.", "known_errors": ["Against 15 barriers of small molecules on Ru, Rh, Ir and NiAl, derived from measurements (three are those of functionals that match molecular beams, one of them RPBE), the mean absolute error was 0.41 eV (46% of the mean size) in rev-vdW-DF2, 0.50 (55%) in r²SCAN+rVV10, 0.35 (39%) in optB88-vdW and 0.16 (18%) in RPBE. On average rev-vdW-DF2 put the 7 from the gas 0.56 eV (77%) too low, the 5 splittings on the surface 0.29 eV (31%) too low and the 3 recombinations 0.28 eV (22%) too high. In rev-vdW-DF2, 29 differences between them of over 0.2 eV (0.87 on average) were 58% off, and 86% had the right sign. So rev-vdW-DF2 missed our pass mark (0.2 eV and 25%, with differences under 50% off and 85% right in sign). RPBE met it. Trends between faces are barely tested. No measured case had a halogen, a precursor or a large ligand, or was on Mo or a silicide.", "A random 162 steps were searched again on PET-MAD alone, about three times as hard and from another seed. In rev-vdW-DF2 its top was over 0.1 eV lower (about 14% of a typical barrier) in 24, and that much higher in 11. Only 10 of the lower ones were converged saddles that lead to the products, and those were at most 0.5 eV lower.", "As a test of the program alone, VASP made r²SCAN+rVV10 single points on the same structures for 1099 steps of smaller fragments without spin. Its barriers differed from our DFT code's by a mean 0.004 eV (0.6% of their mean size), and by at most 0.03."], "outcome": "The top is a saddle that was converged on DFT's forces, with a negative curvature along its mode. DFT relaxations from its two sides gave the structures before and after it. Those could stop at 0.05 eV/Å, so either may be a shelf and no true minimum.", "top_above_the_reactants_eV": {"rev-vdW-DF2": 0.49, "r²SCAN+rVV10": 0.48, "optB88-vdW": 0.59, "RPBE": 0.59, "range": "0.11 eV, 20% of their mean size (0.11 eV without RPBE)"}, "top_above_the_free_molecule_eV": {"rev-vdW-DF2": -1.46, "r²SCAN+rVV10": -1.75, "optB88-vdW": -1.34, "RPBE": -0.28, "range": "1.47 eV, 122% of their mean size (0.41 eV without RPBE)", "signs": "agree"}, "reaction_energy_eV": {"rev-vdW-DF2": -0.18, "r²SCAN+rVV10": -0.24, "optB88-vdW": -0.1, "RPBE": -0.09, "range": "0.15 eV, 98% of their mean size (0.14 eV without RPBE)", "signs": "agree"}, "rates": {"about": "By transition-state theory, at kT/h over the highest in free energy of the top and the two sides, with no tunnelling, diffusion or count of equivalent paths. Where two fragments meet, a constant is per site, and is to be multiplied by both coverages. The adsorbate's atoms vibrate harmonically on a rigid slab, with imaginary modes and those under 50 cm⁻¹ raised to that, which understates the entropy of what is loosely bound.", "°C": [200, 300, 400], "forward": {"rev-vdW-DF2_zero_point_change_to_the_top_eV": -0.15, "rev-vdW-DF2_prefactor_over_the_top_at_300_°C_per_s": "3.0e+12", "log10_rate_constant_per_s": {"rev-vdW-DF2": [8.8, 9.5, 10.0], "r²SCAN+rVV10": [8.9, 9.6, 10.0], "optB88-vdW": [7.7, 8.6, 9.2], "RPBE": [7.7, 8.6, 9.2], "range": [1.2, 1.0, 0.8], "range_without_RPBE": [1.2, 1.0, 0.8]}}, "backward": {"rev-vdW-DF2_zero_point_change_to_the_top_eV": -0.01, "rev-vdW-DF2_prefactor_over_the_top_at_300_°C_per_s": "7.2e+12", "log10_rate_constant_per_s": {"rev-vdW-DF2": [5.8, 7.1, 8.0], "r²SCAN+rVV10": [5.3, 6.6, 7.6], "optB88-vdW": [5.6, 6.9, 7.8], "RPBE": [5.7, 7.0, 7.9], "range": [0.5, 0.5, 0.4], "range_without_RPBE": [0.5, 0.5, 0.4]}}, "from_the_gas": {"about": "Of an ideal gas that is trapped at every collision, and then either leaves or takes this step, on 15 sites a nm².", "collisions_per_site_and_s_at_10_Pa": [11000.0, 9600.0, 8900.0], "log10_chance_per_collision": {"rev-vdW-DF2": [0.0, 0.0, 0.0], "r²SCAN+rVV10": [0.0, 0.0, 0.0], "optB88-vdW": [0.0, 0.0, 0.0], "RPBE": [-1.2, -1.8, -2.2], "range": [1.2, 1.8, 2.2], "range_without_RPBE": [0.0, 0.0, 0.0]}}}, "in_rev-vdW-DF2": {"apart": {"CH3C(CH2)OH*": "C to 1 Ru (×2); O to 1 Ru", "CH3C(CH)OH*": "C to 2 Ru; C to 1 Ru; O to 1 Ru", "H*": "H to 2 Ru"}, "along_the_path": {"before": {"eV_against_the_top_on_the_structures_mesh": -0.3, "parting_C1–H2_Å": 1.15, "bonded": "C to 2 Ru; H to 1 Ru; C to 1 Ru; O to 1 Ru"}, "top": {"eV_against_the_top_on_the_structures_mesh": 0.0, "parting_C1–H2_Å": 1.59, "bonded": "C to 2 Ru; H to 1 Ru; C to 1 Ru; O to 1 Ru"}, "after": {"eV_against_the_top_on_the_structures_mesh": -0.6, "parting_C1–H2_Å": 2.9, "bonded": "C to 2 Ru; H to 3 Ru; C to 1 Ru; O to 1 Ru"}}, "at_the_top": {"bonds_to_the_slab_Å": {"C1–Ru(s)": [2.06, 2.15], "H2–Ru(s)": [1.68], "C4–Ru(s)": [2.22], "O9–Ru(s)": [2.24]}, "own_bonds_Å": {"C1–C4": 1.42, "C4–C5": 1.5, "C4–O9": 1.45}, "bader_charge_e": -0.36, "bader_charges_e": {"C1": -0.28, "C4": 0.3, "C5": 0.04, "O9": -1.04}, "work_function_eV": {"clean": 4.87, "with_it": 4.37}, "d_band_centre_of_the_bonded_atoms_when_clean_eV": -1.42, "largest_move_of_a_slab_atom_Å": 0.1, "wavenumbers_cm-1": "853i 101 121 160 224 254 270 351 424 465 539 577 619 742 818 959 1011 1024 1121 1145 1355 1386 1428 1438 1762 2912 2978 3000 3030 3476", "structure_Å": "C1 0.00 0.00 1.62; H2 0.29 1.56 1.64; H3 -0.86 -0.15 2.30; C4 1.18 -0.75 1.87; C5 1.40 -1.64 3.07; H6 1.77 -1.04 3.92; H7 2.13 -2.43 2.85; H8 0.46 -2.12 3.35; O9 2.39 -0.07 1.46; H10 3.14 -0.70 1.48; Ru(s) -0.22 1.33 0.06; Ru(s) 0.11 -1.47 0.07; Ru(s) 2.07 0.13 -0.76"}}, "notes": ["No barrier was sought between the gas and its adsorbed state."], "run_times": ["a search for a fragment's poses with the learned potential PET-MAD (90 atoms): 668 s on 16 vCPUs (Intel Xeon).", "a search for a step's saddles with the learned potential PET-MAD (90 atoms): 466 s on 16 vCPUs (AMD EPYC).", "rev-vdW-DF2 search for a saddle and its ends in our DFT code, with the learned potential PET-MAD choosing the steps (90 atoms): 908 s on 16 vCPUs (AMD EPYC).", "rev-vdW-DF2 relaxation of a slab in our DFT code (80 atoms): 45 s on 16 vCPUs (AMD EPYC).", "rev-vdW-DF2 single point on a slab in our DFT code, with a search for lower electronic states, 3 runs (80 to 90 atoms): 31 to 559 s each on 16 vCPUs (AMD EPYC).", "r²SCAN+rVV10 single point on a slab in our DFT code, with a search for lower electronic states, 2 runs (80 to 90 atoms): 170 to 287 s each on 16 vCPUs (AMD EPYC).", "optB88-vdW single point on a slab in our DFT code, with a search for lower electronic states, 2 runs (80 to 90 atoms): 45 to 224 s each on 16 vCPUs (AMD EPYC, Intel Xeon).", "RPBE single point on a slab in our DFT code, with a search for lower electronic states, 2 runs (80 to 90 atoms): 39 to 50 s each on 16 vCPUs (AMD EPYC).", "searches for saddles and their ends with a learned potential, and not DFT (90 atoms): 22 s on one shared H100.", "rev-vdW-DF2 force constants of an adsorbate by finite differences in our DFT code, 2 runs (90 atoms): 900 to 2,107 s each on 16 vCPUs (Intel Xeon)."]}